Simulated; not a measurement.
{"formula": "Zr2Pt2InBi", "space_group": "I-42d", "property": "band gap under pressure", "method": {"name": "r²SCAN, from cells of slightly less and more volume with the shape and atoms relaxed, at 0 K", "program": "dft", "known_error": "In our tests of r²SCAN on nine mostly stiff crystals without moments, the gap's dE/d ln V was on average 1.0 eV from the measured one and its dE/dP 7 meV per GPa, though a soft crystal's error per GPa can be many times that."}, "notes": ["The slopes leave out spin–orbit coupling, which can change them.", "The remaining notes are on the crystal's structure and ground state.", "In an intermetallic compound, boride, carbide or silicide of a transition metal, the gap in r²SCAN can be too wide as well as too narrow.", "With spin–orbit coupling a gap in r²SCAN is usually too narrow, so it needn't be nearer the real one than the gap without."], "values": {"gap_slope_with_pressure_meV_per_GPa": 10.0, "gap_slope_with_log_volume_eV": -1.33, "least_direct_gap_slope_with_log_volume_eV": -1.33, "hydrostatic_bulk_modulus_GPa": 133}, "structure": {"cell": {"a": 6.439, "c": 12.91}, "sites": [["Zr", "8c", 0, 0, 0.2448], ["Pt", "8d", 0.2449, 0.25, 0.125], ["In", "4a", 0, 0, 0], ["Bi", "4b", 0, 0, 0.5]], "relaxed_in": "r²SCAN", "starting_structure": "a calculated one from the Open Quantum Materials Database"}, "ground_state": {"method": "r²SCAN", "program": "dft", "energy_above_hull_meV_per_atom": 0, "band_gap_eV": 1.01, "band_gap_with_spin_orbit_eV": 0.88, "magnetic_order": "none"}, "notes_on_the_results": {"notes": ["With 2% less and more volume (steps of 0.02 in ln V), and the shape and atoms relaxed, the pressure changes by +2.78 and −2.53 GPa, which is a bulk modulus of 133 GPa. Each 1% of volume changes a by 0.33% and c by 0.35%.", "The r²SCAN gap changes by +26 meV when squeezed and by −27 meV when stretched, so dE/d ln V is −1.33 eV and dE/dP is 10.0 meV per GPa.", "The gap stays direct, so the least direct gap has nearly the same slope."]}, "run_times": {"this_property": ["r²SCAN relaxation in a fixed cell, 5 runs (12 atoms, 147 k-points): from 12 s (1 step) to 22 s (4 steps) on 16 vCPUs (AMD EPYC), summing to 82 s.", "r²SCAN single point with band energies, 3 runs (12 atoms, bands at 31 k-points): from 17 s (32 k-points) to 23 s (75 k-points) on 4 vCPUs (AMD EPYC), summing to 59 s.", "Together these used 26 vCPU-minutes."]}}